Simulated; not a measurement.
{"formula": "Ni2ZnGe", "space_group": "Fm-3m", "property": "phonon-limited electrical resistivity", "method": {"name": "Harmonic phonons and their coupling to the electrons by linear response in r²SCAN, without spin–orbit coupling, and then the Boltzmann equation, whose result our own script scales to the converged plasma energy", "program": "dft", "known_error": "In our tests it gave 0.35 to 1.6 times the measured resistivities of 37 compounds, and typically 0.85 times."}, "notes": ["The mesh of phonons stands for a supercell 12 Å wide. The electrons' smearing of 0.4 eV, with which the phonons were calculated, can hide a weak charge-density wave. For the sums over the Fermi surface, the phonons and their coupling were interpolated onto a much denser mesh.", "The wire is a square one along an edge of the cubic cell, whose walls scatter every electron diffusely. Wires in other directions may differ: in our two tests on cubic metals, they gave up to 7% more in NiAl, and about twice as much in ReO₃.", "In our tests on 20 superconductors, λ in r²SCAN was typically 1.5 times the value inferred from experiment."], "caution": "Some of these results are doubtful; see the notes after them.", "structure": {"cell": {"a": 5.736}, "sites": [["Ni", "8c", 0.25, 0.25, 0.25], ["Zn", "4a", 0, 0, 0], ["Ge", "4b", 0.5, 0.5, 0.5]], "relaxed_in": "r²SCAN", "starting_structure": "a calculated one from the Materials Project"}, "values": {"resistivity_300K_microohm_cm": 15, "resistivity_rise_300K_percent_per_K": 0.35, "resistivity_77K_microohm_cm": 3.0, "resistivity_of_8nm_wire_along_best_of_three_axes_300K_microohm_cm": 27, "current_weighted_mean_free_path_300K_nm": 6.3, "drude_lifetime_300K_fs": 6.7, "electronic_thermal_conductivity_by_wiedemann_franz_300K_W_per_m_K": 49, "plasma_energy_eV": 7.0, "root_mean_square_fermi_speed_1e6_m_per_s": 0.71, "states_of_both_spins_at_fermi_level_per_eV_per_atom": 0.44, "electron_phonon_coupling_lambda": 0.61, "transport_electron_phonon_coupling": 0.75, "phonon_energy_below_which_half_of_the_transport_coupling_lies_meV": 9.9, "phonon_energy_below_which_half_of_the_resistivity_at_77K_lies_meV": 8.7}, "ground_state": {"method": "r²SCAN", "program": "dft", "energy_above_hull_meV_per_atom": 49, "magnetic_order": "none"}, "notes_on_the_results": {"notes": ["In μΩ cm, the resistivity is 1207 times the transport coupling, λ_tr, over the square of the plasma energy in eV, times 0.98 for how fully 300 K excites the phonons, and times 0.82 for the rest: the current favours the states that scatter least, and the bands change within kT of the Fermi level. The rise with temperature and the value at 77 K are by Ziman's formula, which at 77 K lay 10 to 80% above the full Boltzmann equation in our tests.", "The mean free path isn't scaled to the converged plasma energy, and its convergence with the mesh for the Fermi surface wasn't checked. With an eighth of the points on the mesh for the Fermi surface, the resistivity comes out 2% higher, and the wire's differs by 1%. The full mesh's density of states is within 3% of the converged one. The phonons' own mesh wasn't refined. The phonons were calculated directly at none of the wavevectors that would double the primitive cell, so an instability there could be missed."]}, "run_times": {"this_property": ["r²SCAN single point (4 atoms, 6×6×6 k-mesh): 4 s on 4 vCPUs (Intel Xeon Platinum 8375C).", "r²SCAN relaxation, 2 runs (4 atoms, 4 steps): 4 s (9×9×9 k-mesh) and 17 s (16×16×16 k-mesh) on 4 vCPUs (Intel Xeon).", "r²SCAN DFPT electron–phonon coupling with its ground state, Boltzmann resistivity and Eliashberg equations (4 atoms, 9×9×9 k-mesh, 3×3×3 q-mesh, 24×24×24 fine k- and q-mesh): 18 min on 16 vCPUs (Intel Xeon).", "Together these used 4.9 vCPU-hours."]}}